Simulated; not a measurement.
{"formula": "Mg2(SeO3)F2", "space_group": "Pnma", "property": "point defect", "of": {"defect": "O vacancy", "site": ["O", "4c", 0.163, 0.25, 0.1027]}, "method": {"name": "r²SCAN supercell at one k-point, searched from several starting structures in PBEsol, corrected for its size, and set against HSE06's band edges", "program": "VASP 6.6.1, with our DFT code for the band edges and the permittivity, and pydefect 0.10.1 for the correction", "known_error": "Seven anion vacancies' levels were 0.6 eV from measured ones on average; formation energies were 0.5 eV off for Schottky and Frenkel pairs, nearly all in halides, and a like calculation of neutral oxygen vacancies was 0.8 eV off."}, "notes": ["The remaining notes are on the crystal's structure and ground state.", "The gap in r²SCAN is typically 20 to 30% too narrow, by our tests."], "caution": "Some of these results are doubtful; see the notes after them.", "values": {"host_band_gap_eV": 6.81, "stable_charges": [2, 1, 0], "further_charges_may_be_stable": true, "transition_levels": [{"charges": "+2/+1", "above_valence_band_eV": 1.83, "below_conduction_band_eV": 4.98}, {"charges": "+1/0", "above_valence_band_eV": 2.6, "below_conduction_band_eV": 4.2}], "formation_energy_with_fermi_level_at_valence_band_top_eV": {"+2": -2.26, "+1": -0.43, "0": 2.17}, "formation_energy_with_fermi_level_in_mid_gap_eV": 2.17, "growth_for_these_energies": {"favours_the_defect": "most", "chemical_potentials_from_elements_at_0_K_eV": {"O": -1.61}, "in_equilibrium_with": ["elemental Se", "solid MgF₂ from the Materials Project", "solid MgO from the Materials Project"]}, "opposite_growth": {"chemical_potentials_from_elements_at_0_K_eV": {"O": -1.1}, "in_equilibrium_with": ["O₂ gas at 1000 K and 1 bar"], "adds_to_formation_energy_eV": 0.51}, "unpaired_electrons": {"+2": 0, "+1": 1, "0": 0}, "capture_of_a_carrier": {"charge_before": 1, "captures": "electron", "zero_phonon_line_eV": 4.2, "relaxation_energy_eV": 1.36, "mean_phonon_energy_meV": 63, "huang_rhys_factor": 21.7, "classical_barrier_to_nonradiative_capture_eV": 1.48, "emission_peak_if_radiative_eV": 2.84, "emission_width_at_300_K_eV": 0.75}}, "structure": {"cell": {"a": 7.156, "b": 10.107, "c": 5.193}, "sites": [["Mg", "8d", 0.0938, 0.0629, 0.2469], ["Se", "4c", 0.3193, 0.25, 0.8477], ["O", "4c", 0.163, 0.25, 0.1027], ["O", "8d", 0.0407, 0.621, 0.4273], ["F", "8d", 0.159, 0.5417, 0.9251]], "relaxed_in": "r²SCAN", "starting_structure": "a guess, made by putting other elements into another crystal's structure, and relaxing or resizing it with learned potentials"}, "ground_state": {"method": "r²SCAN", "program": "our DFT code", "energy_above_hull_meV_per_atom": 0, "magnetic_order": "none"}, "notes_on_the_results": {"notes": ["Charges from +2 to −4 were calculated, in a supercell of 128 atoms whose images lie 12.4 Å apart. There, at one mean-value k-point, away from Γ, VASP relaxed 22 defect structures with PBEsol, and then, with r²SCAN, the best at each charge that the defect held. A relaxation stops, often at its first step in the second functional, once it is predicted to gain under 4 meV more in the first or 8 meV in the second, and that gain is counted. One that runs out of steps may have up to 50 meV left. The size correction (after Kumagai and Oba) uses a static permittivity of 5.6 to 7.3 by axis. Of two sites it is on the one that is lowest at a charge of +2, by 0.45 eV in PBEsol. Its other charges were started only there, and on another site its levels may differ.", "Aligned by the mean electrostatic potential, HSE06's valence-band top lies 0.65 eV below r²SCAN's, and its conduction-band bottom 0.42 eV above r²SCAN's, whose gap is 5.74 eV with the supercell's settings. Unless it is said below, a deep level stays put while those edges move, so its depth changes by that edge's shift.", "At a charge of +2, its nearest Se (at first 1.73 Å away) moves about 0.9 Å outwards, and its 2 nearest Mg (at first 2.09 Å away) move about 0.3 Å outwards. At a charge of +1, with one unpaired electron and 94% of the atoms' spin on one Se and two O, its nearest Se (at first 1.73 Å away) moves about 0.25 Å outwards, and its 2 nearest Mg (at first 2.09 Å away) move about 0.3 Å outwards. At a charge of 0, its nearest Se (at first 1.73 Å away) moves about 0.15 Å inwards, and its 2 nearest Mg (at first 2.09 Å away) move about 0.15 Å outwards. At a charge of −2, one O atom nearby moves 1.1 Å away from the site, and then has 1 Se at 1.98 Å and 2 Mg at 2.00 to 2.04 Å. At a charge of −4, one Se atom nearby moves 1.4 Å towards the site, and then has 2 Mg at 2.47 Å, 1 Se at 2.63 Å and 2 O at 3.00 Å, while one other Se atom moves 1.0 Å towards the site.", "At a charge of +1 the defect can capture an electron from the conduction-band bottom, which frees 4.20 eV. The atoms then move, by 4.1 amu^½ Å in mass-weighted distance, and give 1.36 eV to phonons, so the emission peaks at 2.84 eV. Of that relaxation, 0.38 eV is the correction for the cell's size, mostly for the ions' polarisation beyond it. The motion and its forces are only those within the cell. By the forces that set off that motion, the phonons' mean energy is 63 meV, and so the Huang–Rhys factor is 22. That makes the band 0.69 eV wide at half its height in the cold, and 0.75 eV at 300 K. The two states' parabolas cross 1.5 eV up, which is the classical barrier to capture without light. Any error in HSE06's gap passes into these energies. Stiff modes rule the phonons' mean energy, so the Huang–Rhys factor is a lower bound. The electron is taken from its band's edge, though by this method it first traps itself in this crystal, by 1.47 eV, which would lower the zero-phonon line by as much. In our tests in GaN, this method's emission peaks were 0.15 to 0.9 eV too low.", "At a charge of −4 the defect has more electrons than its kind usually holds. The extra electrons may be trapped on the host's atoms beside it, and no run shows whether they would be lower if trapped far away.", "At a charge of −2, but for the move of the conduction-band bottom to HSE06's, electrons are bound hardly more deeply than in the perfect crystal, if at all, and may lie on the host. So that charge isn't counted. At a charge of −4, but for the move of the conduction-band bottom to HSE06's, electrons are bound hardly more deeply than in the perfect crystal, if at all, and may lie on the host. So that charge isn't counted. Whether a charge more negative than 0 is stable isn't known, since that turns on an energy that this method can't give.", "These numbers aren't settled, and are only for information. With the Fermi level at the valence-band top, the formation energy came out at 7.72 eV at a charge of −1, 12.34 eV at −2, 18.25 eV at −3 and 23.57 eV at −4. Counted from the valence-band top, the runs put the level (0/−2) at 5.08 eV and the level (−2/−4) at 5.62 eV.", "F₂ and O₂ are taken as no richer than at 1000 K and 1 bar, and all else is at 0 K. With the Fermi level less than 1.13 eV above the valence-band top its energy is below zero, so it would form until it had pushed the Fermi level back.", "Only the nearest neighbours are listed, so longer bonds may be left out. HSE06 often makes so wide a gap too narrow, by a few tenths of an eV or, in the widest, by over 2 eV, so levels may lie further from one edge or both than is given, and one just inside the true gap may be missed. The edges' error also passes into the formation energies of charged states, and of those with a shallow or localised carrier."]}, "run_times": {"this_property": ["Our DFT code, r²SCAN single point (32 atoms, 36 k-points): 8 s on 4 vCPUs (AMD EPYC).", "Our DFT code, HSE06 single point with band energies (32 atoms, 18 k-points, bands at 4 k-points): 2.4 min on 16 vCPUs (Intel Xeon).", "Our DFT code, r²SCAN single point with band energies (32 atoms, 64 k-points, bands at 4 k-points): 14 s on 16 vCPUs (Intel Xeon).", "Our DFT code, r²SCAN DFPT Γ-point phonons, permittivity and Born charges with their ground state (32 atoms, 36 k-points, further k-points of its own for the field's response): 78 s on 16 vCPUs (AMD EPYC).", "pydefect, finite-size charge corrections, 24 runs: 2 to 3 s each on 4 vCPUs (AMD EPYC), summing to 52 s.", "Its runs, timed or not, include those on the perfect crystal, and any on an element, but not those behind its hull of competing phases."]}}